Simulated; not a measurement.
{"formula": "BaHgPa2O7", "space_group": "I-4m2", "property": "orbital make-up of the electronic states", "method": {"name": "r²SCAN, with Löwdin's projections of the states", "program": "our DFT code", "known_error": "In our tests on 61 crystals, our DFT code and VASP agreed within 0.05 eV on a centre and 1 point on a share nine times in ten, but another choice of orbitals often changes a share by 10 to 60% of itself, and typically moves a centre by 0.1 eV, or by 0.3 for an early metal's d and 0.7 for a metal's p."}, "notes": ["Our DFT code projects the states on free atoms' orbitals, made orthogonal by Löwdin's method, and our own script averages over energy, so counts and shares are approximate.", "A shell's centre is the mean energy of the middle 80% of its filled states, over all its element's atoms, and its marks are the means around their 10% and 90% points. Its count includes its share of the bonds, so a formally empty shell has one too.", "What a shell has below the lowest energy that is counted, as in the 2s bands of N, O and F, is left out, so its count can be short.", "Energies are from the valence-band top, and states are counted down to −12 eV, or −17 for Ba 5p and Hg 5d. A shell may have gaps between its marks, so its centre is a mean and needn't be a level. Weight in a distant band can pull a mark far out, and the centre too.", "In reality the 5f states of Pa are much changed by spin–orbit coupling and by correlation, which are left out, so their figures are only a rough guide.", "The shares of the highest filled and the lowest empty state are means over any states that are degenerate with them. Those within 0.3 eV can differ, since a flatter band nearby can outweigh that state.", "The empty d shell of Ba is projected on for the shares, and not for the counts.", "The d shells of Ba and Pa are wide enough to take in part of the neighbours' states, so their weight in the filled states can be too high.", "These states are calculated without spin–orbit coupling, which would split Ba 5p and Hg 5d.", "The remaining notes are on the crystal's structure and ground state.", "Few compounds of Pa have been made, so a missing competing phase is likelier than usual.", "Where empty 5f levels set the gap, that in r²SCAN can be far narrower than a hybrid functional's, and we haven't tested it against measurement.", "With spin–orbit coupling a gap in r²SCAN is usually too narrow, so it needn't be nearer the real one than the gap without."], "caution": "Some of these results are doubtful; see the notes after them.", "structure": {"cell": {"a": 4.323, "c": 20.565}, "sites": [["Ba", "2a", 0, 0, 0], ["Hg", "2c", 0, 0.5, 0.25], ["Pa", "4e", 0, 0, 0.3908], ["O", "2b", 0, 0, 0.5], ["O", "4e", 0, 0, 0.2885], ["O", "4f", 0, 0.5, 0.095], ["O", "4f", 0, 0.5, 0.5925]], "relaxed_in": "r²SCAN", "starting_structure": "a calculated one from the Alexandria database"}, "values": {"filled_shells": {"Ba 5p": {"electrons_per_atom": 5.9, "centre_eV": -10.82, "lower_mark_eV": -10.9, "upper_mark_eV": -9.7}, "Hg 5d": {"electrons_per_atom": 9.9, "centre_eV": -5.19, "lower_mark_eV": -5.8, "upper_mark_eV": -3.2}, "Pa 6d": {"electrons_per_atom": 1.6, "centre_eV": -3.04, "lower_mark_eV": -4.8, "upper_mark_eV": -1.8}, "Pa 5f": {"electrons_per_atom": 1.5, "centre_eV": -1.81, "lower_mark_eV": -3.1, "upper_mark_eV": -0.5}, "O 2p": {"electrons_per_atom": 4.8, "centre_eV": -1.98, "lower_mark_eV": -3.8, "upper_mark_eV": -0.5}}, "shares_within_0.3_eV_of_the_valence_band_top_percent": {"O 2p": 74, "Hg 5d": 9, "Pa 5f": 9, "Pa 6d": 1, "the rest": 7}, "shares_within_0.3_eV_of_the_conduction_band_bottom_percent": {"O 2p": 22, "Pa 5f": 4, "Hg 5d": 2, "Pa 6d": 2, "Ba 5d": 1, "the rest": 70}, "shares_of_the_highest_filled_state_percent": {"O 2p": 73, "Hg 5d": 9, "Pa 5f": 9, "the rest": 8}, "shares_of_the_lowest_empty_state_percent": {"O 2p": 20, "Pa 6d": 3, "Hg 5d": 2, "Pa 5f": 1, "Ba 5d": 1, "the rest": 73}}, "ground_state": {"method": "r²SCAN", "program": "our DFT code", "energy_above_hull_meV_per_atom": 112, "magnetic_order": "none"}, "notes_on_the_results": {"notes": ["The highest energy at which Ba 5p holds most of the states is −10.64 eV, and the next band begins 4.65 eV above that.", "The rest of the states lies in shells that aren't named, such as most elements' outer s, or in no orbital, as between the atoms. At the conduction-band bottom it is so large that the named shells are a poor description. Most metals' empty p shells aren't projected on, so their neighbours' counts and shares take in part of that weight."]}, "run_times": {"this_property": ["Our DFT code, r²SCAN single point with density of states, 2 runs (11 atoms, 6×6×6 k-mesh, 13×13×13 k-mesh for the density of states): 47 s each on 16 vCPUs (Intel Xeon).", "Of these, the runs added for the analysis of the shells (methods run: r²SCAN) used 13 vCPU-minutes.", "Of these, the runs added for the analysis of the band edges (methods run: r²SCAN) used 13 vCPU-minutes.", "A calculation may also rest on runs that weren't added for it."]}}